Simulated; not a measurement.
{"formula": "GeF2", "space_group": "P2_12_12_1", "property": "electronic permittivity and Born charges", "method": {"name": "HSE06 perturbation theory, with the ions held, on the structure from r²SCAN+rVV10", "program": "dft", "known_error": "In our tests of HSE06 on 19 crystals without moments, the electronic permittivity was typically 2% from the measured one, and at worst 35% too low."}, "notes": ["Those differ slightly, which adds to the error of any difference between the runs, and can by itself fail a check.", "The indices and the reflectance, at normal incidence, hold well below the gap and above the vibrations, and the polarisability is by Clausius and Mossotti's relation. A single permittivity is a mean over directions, and the single index and the reflectance follow from the mean electronic permittivity. The principal indices are listed lowest first, and the birefringence is their spread.", "Tensors have x along a and y in the plane of a and b, and a Born tensor is that of the atom at its site's listed position, with a row for each direction of the field. An element's sites are numbered in the structure's order.", "The structure's stability wasn't tested in HSE06.", "The remaining notes are on the crystal's structure and ground state.", "The gap of a halide in r²SCAN+rVV10 is typically 25 to 35% too narrow, by our tests."], "caution": "Some of these results are doubtful; see the notes after them.", "structure": {"cell": {"a": 4.458, "b": 5.118, "c": 8.02}, "sites": [["Ge", "4a", 0.2479, 0.0052, 0.1271], ["F", "4a", 0.0399, 0.5886, 0.5275], ["F", "4a", 0.0691, 0.2337, 0.2841]], "relaxed_in": "r²SCAN+rVV10", "starting_structure": "a measured one from the Crystallography Open Database"}, "values": {"electronic_permittivity": 2.95, "refractive_index": 1.72, "principal_refractive_indices": [1.68, 1.721, 1.748], "birefringence": 0.067, "reflectance_below_the_gap": 0.07, "electronic_polarisability_Å3_per_formula_unit": 4.3, "electronic_permittivity_tensor": [[2.82, 0, 0], [0, 3.05, 0], [0, 0, 2.96]], "born_charges_e": [{"site": "Ge", "mean": 2.82, "tensor": [[2.75, 0.26, -0.06], [0.16, 2.9, -0.03], [-0.12, -0.29, 2.82]]}, {"site": "F1", "mean": -1.35, "tensor": [[-1.41, -0.55, -0.61], [-0.44, -1.21, -0.36], [-0.85, -0.6, -1.43]]}, {"site": "F2", "mean": -1.47, "tensor": [[-1.34, 0.75, 0.49], [1.14, -1.69, -0.89], [0.82, -0.87, -1.39]]}]}, "ground_state": {"method": "r²SCAN+rVV10", "program": "dft", "energy_above_hull_meV_per_atom": 21, "magnetic_order": "none"}, "notes_on_the_results": {"notes": ["The field's k-mesh was a little too coarse. So HSE06's response is corrected by two thirds of the change that r²SCAN shows from that mesh to a converged one, since HSE06's electronic permittivity changed by about that share in our tests. Uncorrected, the mean electronic permittivity is 2.94.", "The remaining notes are on the crystal's structure and ground state.", "Its volume ends 9% smaller than in the measured structure from which it began. The calculation leaves out thermal and zero-point expansion."]}, "run_times": {"this_property": ["HSE06 single point (12 atoms, 18 k-points): 8 s on 16 vCPUs (AMD EPYC).", "HSE06 DFPT permittivity and Born charges with their ground state (12 atoms, 18 k-points): 4.2 min on 16 vCPUs (AMD EPYC).", "r²SCAN DFPT permittivity and Born charges with their ground state (12 atoms, 18 k-points): 92 s on 4 vCPUs (Intel Xeon).", "r²SCAN DFPT permittivity and Born charges with their ground state (12 atoms, 48 k-points, further k-points of its own for the field's response): 9 s on 16 vCPUs (AMD EPYC).", "Together these used 78 vCPU-minutes."]}}